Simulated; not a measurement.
{"formula": "Na3LaAc2Te6", "space_group": "C2/m", "property": "spin–orbit splittings at the band edges", "method": {"name": "r²SCAN with spin–orbit coupling", "program": "dft", "known_error": "In our tests on 11 semiconductors with no atom heavier than tellurium, r²SCAN's split-off energies were typically 5% under the measured ones (in Carrier and Wei, arXiv:cond-mat/0403409), while its gaps are usually too narrow, and its spin splittings have had only one test against measurement (Sakano et al., arXiv:1205.3005)."}, "notes": ["The bands, and so the gap, were made self-consistent with spin–orbit coupling, with no atom moved.", "The crystal has an inversion, which with time reversal keeps every level twofold, so no band's spins are split.", "Coordinates of k are in the reciprocal axes of the conventional cell.", "The remaining notes are on the crystal's structure and ground state.", "The gap in r²SCAN+rVV10 is typically 20 to 30% too narrow, by our tests.", "With spin–orbit coupling a gap in r²SCAN+rVV10 is usually too narrow, so it needn't be nearer the real one than the gap without."], "values": {"r²SCAN_gap_without_the_coupling_eV": 1.91, "r²SCAN_gap_with_the_coupling_eV": 1.7, "valence_top_at": "Γ", "conduction_bottom_at": "zone-boundary point k = (0.5, 0.5, 0)", "valence_spin_splitting_meV": 0, "valence_spin_splitting_coefficient_α_eV_Å": 0, "conduction_spin_splitting_meV": 0, "conduction_spin_splitting_coefficient_α_eV_Å": 0}, "structure": {"cell": {"a": 20.124, "b": 4.707, "c": 9.2, "beta": 101.36}, "sites": [["Na", "2a", 0, 0, 0], ["Na", "4i", 0.3331, 0, 0.6661], ["La", "2c", 0, 0, 0.5], ["Ac", "4i", 0.3342, 0, 0.1686], ["Te", "4i", 0.1644, 0, 0.5776], ["Te", "4i", 0.1656, 0, 0.0861], ["Te", "4i", 0.4984, 0, 0.7428]], "relaxed_in": "r²SCAN+rVV10", "starting_structure": "a calculated one from the Alexandria database"}, "ground_state": {"method": "r²SCAN+rVV10", "program": "dft", "energy_above_hull_meV_per_atom": 2, "magnetic_order": "none"}, "notes_on_the_results": {"notes": ["Without the coupling, neither edge is a threefold level that lies clear of the other bands, so no split-off energy is given."]}, "run_times": {"this_property": ["r²SCAN single point, 2 runs (12 atoms): 33 s (25 k-points) and 62 s (96 k-points) on 4 vCPUs (Intel Xeon).", "r²SCAN single point with band energies (12 atoms, 25 k-points, bands at 62 k-points): 22 s on 16 vCPUs (Intel Xeon).", "r²SCAN single point with band energies, 3 runs (12 atoms, 25 k-points): from 35 s (bands at 10 k-points) to 63 s (bands at 34 k-points) on 4 vCPUs (Intel Xeon), summing to 2.5 min.", "r²SCAN+SOC single point with band energies (12 atoms, 25 k-points, with a search for the band edges over many further k-points): 20 min on 16 vCPUs (Intel Xeon).", "Together these used 5.8 vCPU-hours."]}}